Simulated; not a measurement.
{"material": "amorphous Zn₀.₈Mg₀.₂O₁ on GaN", "family": "amorphous insulators on GaN and silicon carbide", "design": {"channel": "GaN", "host": "Zn", "guest": "Mg", "share": 0.2, "nitrogen": 0}, "what": "one cell of amorphous Zn₀.₈Mg₀.₂O₁", "formula": "Mg14Zn56O70", "method": "Quenched from the melt with the learned potential PET-MAD, which also gave the vibrations, and relaxed with its cell in r²SCAN (our DFT code). The gap with vibrations is from one snapshot, so its difference from the gap at rest is noisy. A gap is at Γ. It passes over one filled level for every 20 anions, and up to as many empty ones that are spread over fewer than ten atoms. The optical permittivity is from r²SCAN in VASP.", "check_against_measurements": {"summary": "Barriers for holes were compared with 18 photoemission values from three groups, mostly of simple oxides on GaN. A change of insulator within one group's values was 0.63 eV off, against 1.03 eV for predicting no change, but among the metal oxides alone it was hardly better than predicting no change. Barriers for electrons failed the same check (1.6 eV off, no better than no change), and oxynitrides, the interface's own dipole and the other properties are unchecked.", "properties": {"barrier for holes": {"bar": "missed, with an error in a change of 0.63 eV, where 0.5 was allowed and predicting no change gives 1.03", "least_change_taken_as_resolved": "0.65 eV"}}, "failed": {"barrier for electrons": "an error in a change of 1.63 eV, against a bar of 0.50 and 1.60 for predicting no change"}}, "known_limit": "Against 12 measured cases on GaN and SiC, ten of this method's conduction edges were within about 0.8 eV, as often high as low. MgO's was about 3 eV too low, and that of an oxide of Al and Ti 1.5 eV too high. So a change in the barrier for electrons between insulators was no better than predicting none.", "caveats": ["By our own rule, a cell is partly crystallised if its cations' strongest Bragg peak is over half a perfect crystal's. Glassy ones have 0.15 to 0.4 of it, and some lie between.", "The hybrid's gaps of these glasses can miss those of real films by about 2 eV either way. Silica's is 9.9 eV against a measured 8.9 (Afanas'ev and Stesmans, 2000), and MgO's barriers on GaN are 2.3 eV for holes and 0.1 for electrons, against a measured 1.2 and 2.8 (Supardan and colleagues, 2019)."], "quench_ps": 15.3, "partly_crystallised": false, "density_g_cm3": 4.914, "optical_permittivity_zz": 3.939, "gap_ev": {"r2scan": 1.546, "hse06": 2.71, "dielectric_dependent_pbe0": 3.47, "dielectric_dependent_pbe0_with_vibrations": 3.432}, "cations": {"Mg": {"anions_around": 4.5, "median_bond_angstrom": 2.019}, "Zn": {"anions_around": 3.946, "median_bond_angstrom": 1.981}}, "largest_force_left_ev_angstrom": 0.032, "structure_from_learned_potential": {"lattice_angstrom": [[12.055, 0.0, 0.0], [0.0, 12.055, 0.0], [0.0, 0.0, 12.055]], "sites_fractional": [["O", 0.7165, 0.0125, 0.9295], ["O", 0.8313, 0.6284, 0.5986], ["O", 0.9303, 0.3983, 0.4315], ["Zn", 0.8307, 0.0273, 0.0637], ["O", 0.9348, 0.9237, 0.0007], ["Zn", 0.7411, 0.1899, 0.1838], ["O", 0.0573, 0.7043, 0.9201], ["O", 0.0953, 0.5256, 0.0667], ["O", 0.4946, 0.6139, 0.9053], ["O", 0.5346, 0.4529, 0.1683], ["Zn", 0.3089, 0.3647, 0.3086], ["O", 0.0999, 0.5372, 0.6014], ["Zn", 0.8387, 0.9342, 0.2842], ["Zn", 0.577, 0.5774, 0.779], ["Mg", 0.4444, 0.9968, 0.0525], ["Zn", 0.3474, 0.675, 0.9223], ["Zn", 0.4677, 0.0345, 0.5055], ["Zn", 0.2695, 0.1785, 0.1039], ["Zn", 0.1101, 0.904, 0.2232], ["Zn", 0.5724, 0.4055, 0.3395], ["Zn", 0.6373, 0.3033, 0.711], ["Zn", 0.1752, 0.6634, 0.1207], ["Zn", 0.611, 0.9, 0.8796], ["O", 0.1637, 0.2615, 0.021], ["Zn", 0.1503, 0.8097, 0.8422], ["Zn", 0.4016, 0.7854, 0.1472], ["Zn", 0.9228, 0.2447, 0.9467], ["O", 0.6414, 0.6669, 0.1449], ["Zn", 0.8882, 0.3254, 0.2824], ["O", 0.9147, 0.4045, 0.9768], ["Zn", 0.6643, 0.1633, 0.9158], ["Mg", 0.0535, 0.2077, 0.1337], ["O", 0.4525, 0.9227, 0.2105], ["O", 0.6167, 0.0355, 0.4312], ["O", 0.9057, 0.9604, 0.4255], ["O", 0.0908, 0.757, 0.691], ["Zn", 0.3253, 0.2503, 0.6412], ["O", 0.542, 0.2119, 0.8124], ["O", 0.8781, 0.8538, 0.7459], ["Zn", 0.2451, 0.0714, 0.8385], ["O", 0.7112, 0.8573, 0.5614], ["O", 0.5907, 0.6697, 0.4438], ["Zn", 0.6475, 0.1928, 0.4178], ["O", 0.8803, 0.3658, 0.6495], ["O", 0.1474, 0.8226, 0.0934], ["O", 0.1215, 0.6253, 0.2754], ["O", 0.8657, 0.0953, 0.6077], ["O", 0.4073, 0.3676, 0.9916], ["O", 0.3638, 0.0678, 0.3865], ["O", 0.715, 0.7703, 0.9056], ["Zn", 0.9646, 0.7192, 0.7889], ["Zn", 0.5123, 0.4852, 0.9988], ["Mg", 0.0676, 0.9001, 0.4713], ["Zn", 0.9195, 0.1209, 0.4387], ["O", 0.5293, 0.9192, 0.7424], ["O", 0.734, 0.0267, 0.1945], ["Zn", 0.0155, 0.4033, 0.5753], ["Zn", 0.4272, 0.1584, 0.2778], ["Zn", 0.9559, 0.9709, 0.6728], ["O", 0.8187, 0.4563, 0.2144], ["Mg", 0.8192, 0.5014, 0.7077], ["Mg", 0.2029, 0.0941, 0.3399], ["Zn", 0.3979, 0.8755, 0.8348], ["O", 0.4377, 0.8643, 0.4923], ["Zn", 0.7915, 0.626, 0.943], ["Zn", 0.9891, 0.6615, 0.5846], ["O", 0.5653, 0.2471, 0.2847], ["O", 0.9532, 0.8375, 0.2185], ["O", 0.8766, 0.656, 0.0784], ["Mg", 0.0315, 0.529, 0.9111], ["Mg", 0.1603, 0.5983, 0.4386], ["O", 0.6921, 0.454, 0.4365], ["O", 0.6085, 0.6894, 0.6727], ["O", 0.8423, 0.6694, 0.3484], ["Mg", 0.2304, 0.4159, 0.0176], ["Mg", 0.9882, 0.7765, 0.0559], ["O", 0.0616, 0.7367, 0.4647], ["Zn", 0.7929, 0.7234, 0.1982], ["Zn", 0.7873, 0.3415, 0.516], ["O", 0.0918, 0.9957, 0.602], ["O", 0.1344, 0.0631, 0.1516], ["O", 0.4176, 0.695, 0.2856], ["O", 0.3024, 0.7542, 0.7952], ["O", 0.6789, 0.5069, 0.9757], ["O", 0.4275, 0.1476, 0.1096], ["Zn", 0.5809, 0.7057, 0.2873], ["Zn", 0.7554, 0.0041, 0.5253], ["O", 0.4262, 0.4544, 0.3751], ["Zn", 0.6492, 0.5657, 0.554], ["O", 0.2818, 0.4502, 0.1722], ["O", 0.3912, 0.026, 0.8947], ["Zn", 0.8296, 0.5175, 0.3746], ["Mg", 0.8255, 0.8939, 0.8901], ["O", 0.1453, 0.9634, 0.8718], ["O", 0.9984, 0.1937, 0.8204], ["Zn", 0.1279, 0.4712, 0.2257], ["Zn", 0.091, 0.3189, 0.3928], ["Zn", 0.7601, 0.756, 0.68], ["Zn", 0.4286, 0.7043, 0.453], ["Zn", 0.2285, 0.6992, 0.6466], ["O", 0.8049, 0.2055, 0.3467], ["O", 0.2684, 0.2222, 0.2629], ["Mg", 0.8741, 0.2195, 0.7182], ["Mg", 0.6055, 0.9611, 0.2807], ["O", 0.6554, 0.4667, 0.6983], ["Zn", 0.3461, 0.4719, 0.5099], ["Mg", 0.515, 0.2906, 0.1145], ["Zn", 0.4789, 0.0751, 0.7527], ["Zn", 0.351, 0.9089, 0.3546], ["Zn", 0.7418, 0.7572, 0.4414], ["O", 0.672, 0.2434, 0.567], ["O", 0.3994, 0.1149, 0.6226], ["O", 0.1856, 0.9289, 0.3582], ["Zn", 0.9349, 0.4995, 0.1079], ["O", 0.7622, 0.2633, 0.831], ["Zn", 0.1279, 0.2778, 0.8547], ["O", 0.0397, 0.3341, 0.2334], ["Zn", 0.5897, 0.7161, 0.002], ["O", 0.0753, 0.1636, 0.4219], ["Zn", 0.7554, 0.3695, 0.9575], ["O", 0.8974, 0.1744, 0.0892], ["O", 0.275, 0.219, 0.801], ["O", 0.1368, 0.2943, 0.6219], ["O", 0.4887, 0.8463, 0.9865], ["O", 0.3469, 0.4054, 0.6494], ["Zn", 0.4066, 0.2713, 0.8721], ["O", 0.1609, 0.4399, 0.8557], ["Zn", 0.6858, 0.5082, 0.1453], ["O", 0.6656, 0.2569, 0.0542], ["Mg", 0.1949, 0.4368, 0.6973], ["O", 0.1965, 0.4363, 0.4079], ["Zn", 0.5527, 0.829, 0.6042], ["Zn", 0.9958, 0.7161, 0.3198], ["O", 0.3329, 0.6614, 0.0753], ["O", 0.699, 0.8294, 0.2949], ["Zn", 0.0924, 0.9765, 0.0189], ["Zn", 0.3993, 0.5476, 0.2183], ["O", 0.8912, 0.5809, 0.8257], ["O", 0.3032, 0.6353, 0.5239], ["Zn", 0.1084, 0.1467, 0.5903]]}, "structure_after_r2scan": {"lattice_angstrom": [[11.784, -0.191, -0.23], [-0.191, 12.153, -0.152], [-0.23, -0.152, 12.093]], "sites_fractional": [["O", 0.7222, 0.0144, 0.9229], ["O", 0.8352, 0.6266, 0.5985], ["O", 0.9265, 0.4077, 0.4403], ["Zn", 0.8329, 0.0283, 0.0613], ["O", 0.9367, 0.9259, 0.9965], ["Zn", 0.7456, 0.1862, 0.1771], ["O", 0.0646, 0.7037, 0.9364], ["O", 0.0959, 0.5202, 0.0699], ["O", 0.4947, 0.6073, 0.9016], ["O", 0.5352, 0.448, 0.1687], ["Zn", 0.3019, 0.3497, 0.3095], ["O", 0.1074, 0.5417, 0.6086], ["Zn", 0.8466, 0.9348, 0.2729], ["Zn", 0.5683, 0.5885, 0.7699], ["Mg", 0.428, 0.9854, 0.0493], ["Zn", 0.3438, 0.6569, 0.9264], ["Zn", 0.4882, 0.0403, 0.5086], ["Zn", 0.2619, 0.1688, 0.0812], ["Zn", 0.1285, 0.9328, 0.1971], ["Zn", 0.5711, 0.3998, 0.3352], ["Zn", 0.6371, 0.3045, 0.7057], ["Zn", 0.1753, 0.6538, 0.1222], ["Zn", 0.6104, 0.8975, 0.8893], ["O", 0.1487, 0.2666, 0.0231], ["Zn", 0.1635, 0.8051, 0.8703], ["Zn", 0.3569, 0.7853, 0.1625], ["Zn", 0.9614, 0.2592, 0.9877], ["O", 0.6373, 0.6614, 0.1435], ["Zn", 0.8801, 0.3387, 0.2824], ["O", 0.9163, 0.4064, 0.9816], ["Zn", 0.6706, 0.1621, 0.9072], ["Mg", 0.0756, 0.2014, 0.1684], ["O", 0.4434, 0.9262, 0.2113], ["O", 0.6303, 0.0335, 0.4289], ["O", 0.9099, 0.973, 0.4171], ["O", 0.0873, 0.7548, 0.6997], ["Zn", 0.359, 0.24, 0.6428], ["O", 0.537, 0.2087, 0.8098], ["O", 0.8891, 0.8429, 0.7506], ["Zn", 0.2436, 0.0562, 0.8012], ["O", 0.7212, 0.8657, 0.5606], ["O", 0.5918, 0.6758, 0.4367], ["Zn", 0.6417, 0.1904, 0.4068], ["O", 0.8587, 0.3757, 0.6569], ["O", 0.1963, 0.8133, 0.1133], ["O", 0.1214, 0.6213, 0.2789], ["O", 0.8789, 0.1327, 0.5893], ["O", 0.4048, 0.361, 0.9917], ["O", 0.3796, 0.0866, 0.3944], ["O", 0.7128, 0.7697, 0.9131], ["Zn", 0.9667, 0.7092, 0.8009], ["Zn", 0.5146, 0.4793, 0.992], ["Mg", 0.0682, 0.9124, 0.4598], ["Zn", 0.9147, 0.1354, 0.423], ["O", 0.5324, 0.9118, 0.7442], ["O", 0.7341, 0.0233, 0.1876], ["Zn", 0.9962, 0.4196, 0.5928], ["Zn", 0.4178, 0.1497, 0.2611], ["Zn", 0.0316, 0.9126, 0.7021], ["O", 0.8244, 0.4714, 0.2199], ["Mg", 0.8037, 0.5107, 0.7098], ["Mg", 0.2155, 0.1102, 0.3808], ["Zn", 0.4004, 0.8611, 0.8291], ["O", 0.4407, 0.8698, 0.4858], ["Zn", 0.7856, 0.6278, 0.9477], ["Zn", 0.9902, 0.6703, 0.5782], ["O", 0.5593, 0.2438, 0.274], ["O", 0.9749, 0.8489, 0.2168], ["O", 0.8809, 0.6646, 0.0823], ["Mg", 0.0311, 0.5199, 0.915], ["Mg", 0.1653, 0.5999, 0.4394], ["O", 0.6922, 0.4596, 0.4334], ["O", 0.6095, 0.6942, 0.6645], ["O", 0.8495, 0.6811, 0.3516], ["Mg", 0.2318, 0.4138, 0.0203], ["Mg", 0.9947, 0.7886, 0.0604], ["O", 0.0729, 0.7456, 0.4673], ["Zn", 0.7911, 0.7206, 0.1992], ["Zn", 0.7734, 0.3436, 0.5182], ["O", 0.1041, 0.9989, 0.5987], ["O", 0.1338, 0.0587, 0.1005], ["O", 0.4075, 0.6907, 0.2853], ["O", 0.2982, 0.7383, 0.8025], ["O", 0.6822, 0.4987, 0.9778], ["O", 0.4198, 0.142, 0.0973], ["Zn", 0.5725, 0.7068, 0.2797], ["Zn", 0.78, 0.0094, 0.5294], ["O", 0.4252, 0.4424, 0.3772], ["Zn", 0.6383, 0.5674, 0.5455], ["O", 0.28, 0.435, 0.178], ["O", 0.3785, 0.0115, 0.8853], ["Zn", 0.832, 0.5314, 0.3851], ["Mg", 0.8243, 0.8926, 0.8829], ["O", 0.1295, 0.9549, 0.841], ["O", 0.9942, 0.1665, 0.8579], ["Zn", 0.1288, 0.4677, 0.2296], ["Zn", 0.0774, 0.3327, 0.4082], ["Zn", 0.7675, 0.7578, 0.6697], ["Zn", 0.425, 0.7096, 0.4501], ["Zn", 0.2229, 0.6831, 0.6542], ["O", 0.7992, 0.2146, 0.3384], ["O", 0.2447, 0.2068, 0.2544], ["Mg", 0.891, 0.2323, 0.7284], ["Mg", 0.6078, 0.9601, 0.2773], ["O", 0.6386, 0.4729, 0.6911], ["Zn", 0.3464, 0.4692, 0.5094], ["Mg", 0.5173, 0.2867, 0.1112], ["Zn", 0.4844, 0.0629, 0.7596], ["Zn", 0.3518, 0.9255, 0.3559], ["Zn", 0.7411, 0.7687, 0.435], ["O", 0.6424, 0.253, 0.554], ["O", 0.4017, 0.0973, 0.6265], ["O", 0.1858, 0.9511, 0.3501], ["Zn", 0.9352, 0.511, 0.1118], ["O", 0.7582, 0.2651, 0.8198], ["Zn", 0.1275, 0.2717, 0.8447], ["O", 0.0358, 0.3359, 0.245], ["Zn", 0.5807, 0.7181, 0.0074], ["O", 0.0783, 0.1784, 0.4358], ["Zn", 0.7582, 0.3641, 0.9496], ["O", 0.9098, 0.1698, 0.1091], ["O", 0.2702, 0.2091, 0.7909], ["O", 0.0766, 0.2934, 0.6702], ["O", 0.4855, 0.845, 0.9832], ["O", 0.3368, 0.3877, 0.6402], ["Zn", 0.4031, 0.2589, 0.8762], ["O", 0.1643, 0.4378, 0.8591], ["Zn", 0.6861, 0.506, 0.1453], ["O", 0.6687, 0.2527, 0.0495], ["Mg", 0.1916, 0.4236, 0.7002], ["O", 0.1987, 0.4383, 0.4119], ["Zn", 0.5583, 0.8351, 0.5999], ["Zn", 0.0077, 0.7263, 0.3153], ["O", 0.3375, 0.6357, 0.0755], ["O", 0.7005, 0.8303, 0.2872], ["Zn", 0.0495, 0.0408, 0.9555], ["Zn", 0.4005, 0.5405, 0.2149], ["O", 0.8879, 0.5765, 0.8348], ["O", 0.311, 0.6327, 0.5323], ["Zn", 0.0606, 0.1476, 0.6005]]}, "run_times": ["r²SCAN and HSE06 on the channel's crystal in our DFT code (4 atoms): 11 s on 16 vCPUs (Intel Xeon).", "melt, quench and vibrations of the glass with PET-MAD, 6 runs (140 atoms): 1,102 to 3,442 s each on 4 vCPUs (AMD EPYC, Intel Xeon).", "r²SCAN relaxation of the glass in our DFT code, 6 runs (140 atoms): 348 to 850 s each on 16 vCPUs (Intel Xeon).", "levels of the glass in our DFT code, once with HSE06 and twice with dielectric-dependent PBE0, 6 runs (140 atoms): 818 to 3,682 s each on 16 vCPUs (Intel Xeon).", "melt and quench of the insulator on the channel with PET-MAD, 10 runs (327 atoms): 1,669 to 2,288 s each on 16 vCPUs (AMD EPYC).", "r²SCAN relaxation of the stack in our DFT code, 10 runs (417 atoms): 431 to 1,272 s each on 16 vCPUs (Intel Xeon)."]}